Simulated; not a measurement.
{"formula": "RbHgZnCl5", "space_group": "C2/c", "property": "relaxed structure and formation energy", "method": {"name": "r²SCAN+rVV10", "program": "dft"}, "notes": ["A learned potential took the relaxation's first steps, and DFT finished it. No distortion of lower symmetry was looked for, except any that an order of spins or orbitals brings, so the crystal may be unstable against one.", "The values with spin–orbit coupling rest on a further run, with no atom moved. All the others leave it out.", "The hull is built from a list of measured and predicted phases of these elements, in the same method. Most of those were relaxed by a learned potential and then loosely by DFT, which in a few left the potential's cell as it was.", "A label such as Cl1 counts that element's sites, in the structure's order.", "The formation energy is relative to bcc Rb, solid Hg, hcp Zn and Cl₂ molecules.", "Our list of phases has no other structure of this formula, so none was compared.", "The gap of a halide in r²SCAN+rVV10 is typically 25 to 35% too narrow, by our tests."], "structure": {"cell": {"a": 8.811, "b": 12.048, "c": 8.98, "beta": 111.73}, "sites": [["Rb", "4e", 0, 0.3569, 0.25], ["Hg", "4a", 0, 0, 0], ["Zn", "4e", 0, 0.6862, 0.25], ["Cl", "4e", 0, 0.087, 0.25], ["Cl", "8f", 0.1206, 0.2087, 0.6168], ["Cl", "8f", 0.1789, 0.421, 0.9463]], "relaxed_in": "r²SCAN+rVV10", "before_relaxation": {"source": "a calculated one from the Alexandria database", "space_group": "C2/c", "cell": {"a": 9.079, "b": 12.256, "c": 9.317, "beta": 111.93}, "sites": [["Rb", "4e", 0, 0.3538, 0.25], ["Hg", "4a", 0, 0, 0], ["Zn", "4e", 0, 0.6886, 0.25], ["Cl", "4e", 0, 0.0822, 0.25], ["Cl", "8f", 0.1154, 0.206, 0.6162], ["Cl", "8f", 0.1777, 0.4214, 0.9346]]}}, "values": {"formation_energy_eV_per_atom": -1.438, "energy_above_hull_meV_per_atom": 19, "cohesive_energy_eV_per_atom": 2.67, "band_gap_eV": 2.5, "gap_is_direct": false, "least_direct_gap_eV": 2.57, "density_g_per_cm3": 3.97, "volume_Å3_per_atom": 27.67, "magnetic_order": "none", "formation_energy_with_spin_orbit_eV_per_atom": -1.434, "band_gap_with_spin_orbit_eV": 2.46, "least_direct_gap_with_spin_orbit_eV": 2.54, "dimensions_of_bonding": 3, "is_polar": false, "nearest_neighbours_Å": {"Zn–Cl": 2.26, "Hg–Cl": 2.48, "Rb–Cl": 3.2}, "neighbours": {"Rb": "9 Cl at 3.20 to 3.70 Å", "Hg": "6 Cl (2 at 2.48, 2 at 2.78 and 2 at 2.85 Å, the nearest two 180° apart)", "Zn": "4 Cl (2 at 2.26 and 2 at 2.28 Å) [ZnCl₄ tetrahedron, angles 104 to 114°]", "Cl1": "2 Hg at 2.48 Å (130° apart) and 1 Rb at 3.25 Å", "Cl2": "1 Zn at 2.26 Å, 1 Hg at 2.78 Å (Zn–Cl–Hg 121°) and 2 Rb at 3.20 and 3.55 Å", "Cl3": "1 Zn at 2.28 Å, 1 Hg at 2.85 Å (Zn–Cl–Hg 133°) and 2 Rb at 3.27 and 3.70 Å"}, "shortest_distances_of_other_pairs_Å": {"Rb–Zn": 3.97}, "lowest_mixture_of_other_formulas": [{"formula": "RbHg5Cl11", "space_group": "C2/m", "share_of_atoms": 0.425, "formation_energy_eV_per_atom": -1.037, "structure_is_from": "the Materials Project"}, {"formula": "Rb2ZnCl4", "space_group": "Pnma", "share_of_atoms": 0.35, "formation_energy_eV_per_atom": -1.991, "structure_is_from": "the Materials Project"}, {"formula": "ZnCl2", "space_group": "P4_2/nmc", "share_of_atoms": 0.225, "formation_energy_eV_per_atom": -1.424, "structure_is_from": "the Materials Project"}], "energy_above_that_mixture_meV_per_atom": 19}, "notes_on_the_results": {"notes": ["Through its 6 Cl, Hg shares corners with 2 Hg (Hg–Cl–Hg 130°) and 4 Zn. Through its 4 Cl, Zn shares corners with 4 Hg. That count leaves out Rb.", "No moments survive from a start with parallel spins.", "The band gap is indirect, from the zone-boundary point k = (0, 1, 0) to Γ. The least direct gap lies at Γ. Here k is in the reciprocal axes of the conventional cell."], "on_the_method": {"known_error": "On compounds with a large volume per atom in our tests, it missed measured formation enthalpies by 0.06 eV per atom and volumes by 1.7% on average. Its competing phases and elements may have used any of our builds. Put on one zero, their energies agreed within 0.13 meV per atom in nine of ten, but about one magnetic run in fifty ended in another state."}}, "run_times": {"relaxation_and_ground_state": ["The learned potential PET-MAD, first guess at the structure, which DFT may not use (16 atoms): 11 s on 4 vCPUs (Intel Xeon).", "r²SCAN+rVV10 single point, 2 runs (16 atoms): 12 s (3×3×3 k-mesh, spin-polarised) and 16 s (100 k-points) on 16 vCPUs (Intel Xeon).", "r²SCAN+rVV10 single point (16 atoms, 16 k-points): 18 s on 4 vCPUs (Intel Xeon).", "r²SCAN+rVV10 relaxation (16 atoms, 3×3×3 k-mesh, 6 steps): 17 s on 16 vCPUs (Intel Xeon).", "r²SCAN+rVV10 single point with band energies, 2 runs (16 atoms, 3×3×3 k-mesh): 11 s (bands at 35 k-points) and 17 s (bands at 75 k-points) on 16 vCPUs (Intel Xeon).", "r²SCAN+rVV10+SOC single point with band energies (16 atoms, 16 k-points, bands at 11 k-points): 24 s on 16 vCPUs (Intel Xeon).", "Together these used 28 vCPU-minutes."]}}